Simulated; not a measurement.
{"formula": "Cr2Ta2O11", "space_group": "R-3m", "property": "spin–orbit splittings at the band edges", "method": {"name": "r²SCAN with spin–orbit coupling", "program": "dft", "known_error": "In our tests on 11 semiconductors with no atom heavier than tellurium, r²SCAN's split-off energies were typically 5% under the measured ones (in Carrier and Wei, arXiv:cond-mat/0403409), while its gaps are usually too narrow, and its spin splittings have had only one test against measurement (Sakano et al., arXiv:1205.3005)."}, "notes": ["The bands, and so the gap, were made self-consistent with spin–orbit coupling, with no atom moved.", "The crystal has an inversion, which with time reversal keeps every level twofold, so no band's spins are split.", "Coordinates of k are in the reciprocal axes of the conventional cell.", "The remaining notes are on the crystal's structure and ground state.", "The gap in r²SCAN+rVV10 is typically 20 to 30% too narrow, by our tests."], "values": {"r²SCAN_gap_without_the_coupling_eV": 2.21, "r²SCAN_gap_with_the_coupling_eV": 2.15, "valence_top_at": "zone-boundary point k = (0, 0, 1.5)", "conduction_bottom_at": "Γ", "valence_spin_splitting_meV": 0, "valence_spin_splitting_coefficient_α_eV_Å": 0, "conduction_spin_splitting_meV": 0, "conduction_spin_splitting_coefficient_α_eV_Å": 0}, "structure": {"cell": {"a": 5.527, "c": 23.794}, "sites": [["Cr", "6c", 0, 0, 0.3815], ["Ta", "6c", 0, 0, 0.1236], ["O", "6c", 0, 0, 0.3157], ["O", "9d", 0.5, 0, 0.5], ["O", "18h", 0.1645, 0.8355, 0.5957]], "relaxed_in": "r²SCAN+rVV10", "starting_structure": "a calculated one from the Open Quantum Materials Database"}, "ground_state": {"method": "r²SCAN+rVV10", "program": "dft", "energy_above_hull_meV_per_atom": 0, "magnetic_order": "none"}, "notes_on_the_results": {"notes": ["Without the coupling, the valence edge at the zone-boundary point k = (0, 0, 1.5) has three levels within 17 meV. With it, the second pair of levels there lies 14 meV lower than the first, and the third 30 meV lower. The closest fit to one threefold level has a split-off energy of 19 meV. That doesn't count as a value, since unrelated levels can fit so small an energy by chance.", "Without the coupling, the conduction edge isn't a threefold level that lies clear of the other bands, so it gets no split-off energy."]}, "run_times": {"this_property": ["r²SCAN single point, 2 runs (15 atoms): 7 s (49 k-points) and 8 s (196 k-points) on 4 vCPUs (AMD EPYC).", "r²SCAN single point with band energies, 2 runs (15 atoms, 49 k-points): 8 s (bands at 35 k-points) and 9 s (bands at 4 k-points) on 4 vCPUs (AMD EPYC).", "r²SCAN+SOC single point with band energies (15 atoms, 49 k-points, with a search for the band edges over many further k-points): 8 s on 16 vCPUs (AMD EPYC).", "Together these used 4.3 vCPU-minutes."]}}